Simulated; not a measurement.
{"formula": "YTiMnGe2", "space_group": "I-4m2", "property": "Bader charges", "method": {"name": "r²SCAN, with Bader's analysis of the density", "program": "our DFT code", "known_error": "In our tests on over 100 crystals, our DFT code's and VASP's mean charges of an element differed by 0.01 e in the median, and by about 0.3 e at most, in perchlorates, where our DFT code's match a calculation with all the electrons."}, "notes": ["A Bader charge is not an oxidation state: in a salt it's usually smaller, and in an alloy it also counts how the atoms share the space.", "Our own script averages the atoms' charges, and gives any maximum of the density on a bond between two like atoms of a non-metal or metalloid to those atoms.", "Electrons between the atoms, as in an electride, count as an atom's unless the density has a maximum there.", "The remaining notes are on the crystal's structure and ground state.", "r²SCAN can give a metal moments that are too large, or that the real one lacks, and can choose the wrong order."], "values": {"mean_charges_e": {"Y": 1.69, "Ti": 1.17, "Mn": 0.11, "Ge": -1.49}, "mean_basin_volumes_Å3": {"Y": 16.1, "Ti": 11.8, "Mn": 15.9, "Ge": 24.4}}, "structure": {"cell": {"a": 4.029, "c": 11.423}, "sites": [["Y", "2a", 0, 0, 0], ["Ti", "2c", 0, 0.5, 0.25], ["Mn", "2d", 0, 0.5, 0.75], ["Ge", "4e", 0, 0, 0.3894]], "relaxed_in": "r²SCAN", "starting_structure": "a calculated one from the Alexandria database"}, "ground_state": {"method": "r²SCAN", "program": "our DFT code", "energy_above_hull_meV_per_atom": 54, "magnetic_order": "antiferromagnetic"}, "run_times": {"this_property": ["Our DFT code, r²SCAN single point with Bader charges (10 atoms, 432 k-points, spin-polarised): 71 s on 4 vCPUs (AMD EPYC)."]}}